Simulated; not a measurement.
{"formula": "TlMoBr5", "space_group": "P-1", "property": "effective masses", "method": {"name": "r²SCAN+U+rVV10 without spin–orbit coupling or phonons, as the bare bands' conductivity masses, averaged over each edge's carriers at 300 K", "program": "The DFT code and BoltzTraP2 26.3.1", "known_error": "We have no test on magnets, whose masses depend strongly on the functional and the U."}, "notes": ["A carrier's mass is the harmonic mean over directions.", "The distance to the next band is the least at one k-point, among the states within 0.1 eV of the edge.", "A density-of-states mass is that of one band with both spins which would hold as many carriers.", "Spin–orbit coupling on its heavy atoms can change the masses markedly.", "The moments are held in their order, which a real crystal may have lost at 300 K. Another order, even of nearly the same energy, can halve or double a heavy mass.", "These masses can depend strongly on the U, and with the same U two codes differed by a quarter in one of our tests. Real carriers in such a crystal may hop as small polarons, which are left out.", "Coordinates of k are in the reciprocal axes of the conventional cell.", "The remaining notes are on the crystal's structure and ground state.", "r²SCAN+U+rVV10 can choose the wrong magnetic order, or give one to a crystal that really has none.", "With a U, an order of the d orbitals can distort a crystal far more than it really does."], "caution": "Some of these results are doubtful; see the notes after them.", "values": {"electron_mass_mₑ": 0.89, "electron_masses_by_direction_mₑ": {"at 2° from b": 0.37, "at 19° from [10−1]": 2.3, "at 13° from [1−11]": 4.3}, "electron_density_of_states_mass_mₑ": 0.9, "effective_density_of_conduction_states_at_300_K_per_cm3": 2.2e+19, "conduction_bottom_at": "Γ", "distance_to_the_next_conduction_band_of_its_spin_eV": 0.08, "distance_to_the_conduction_bottom_of_the_other_spin_eV": 1.72, "hole_mass_mₑ": 2.6, "hole_masses_by_direction_mₑ": {"at 14° from b": 1.4, "at 14° from the normal to the ab plane": 3.2, "at 17° from a": 7.0}, "hole_density_of_states_mass_mₑ": 2.6, "effective_density_of_valence_states_at_300_K_per_cm3": 1e+20, "valence_top_at": "near k = (0.34, 0.5, −0.1)", "distance_to_the_next_valence_band_of_its_spin_eV": 0.03, "distance_to_the_valence_top_of_the_other_spin_eV": 0.28}, "structure": {"cell": {"a": 6.954, "b": 7.178, "c": 9.394, "alpha": 78.24, "beta": 70.69, "gamma": 74}, "sites": [["Tl", "2i", 0.1595, 0.5331, 0.7301], ["Mo", "1a", 0, 0, 0], ["Mo", "1f", 0.5, 0, 0.5], ["Br", "2i", 0.1246, 0.038, 0.6996], ["Br", "2i", 0.2531, 0.6754, 0.0234], ["Br", "2i", 0.2585, 0.1738, 0.0152], ["Br", "2i", 0.3369, 0.2998, 0.3517], ["Br", "2i", 0.3841, 0.7829, 0.3784]], "relaxed_in": "r²SCAN+U+rVV10 (U = 2.7 eV on Mo)", "starting_structure": "a calculated one from the Alexandria database"}, "ground_state": {"method": "r²SCAN+U+rVV10", "program": "dft", "energy_above_hull_meV_per_atom": 90, "magnetic_order": "ferromagnetic", "kind_of_order_is_decided_in_this_method": false}, "notes_on_the_results": {"notes": ["The gap of these bands, 0.37 eV, is well under HSE06's, 0.93, so their edges may be other states than the real ones, or have other shapes.", "The remaining notes are on the crystal's structure and ground state.", "The crystal's relaxation began in space group C2/c with 14 atoms in the primitive cell, and didn't keep that symmetry.", "The magnetic order is undecided, since an order that lay near or below parallel spins in rougher runs has no final run on this structure.", "The gap in r²SCAN+U+rVV10 may be too narrow, but a U on Mo or W can also open a gap in a crystal that is really a metal."]}, "run_times": {"this_property": ["r²SCAN+U+rVV10 single point with band energies, 6 runs (14 atoms, 108 k-points, spin-polarised): from 16 s (bands at 1 k-point) to 98 s (bands at 308 k-points) on 16 vCPUs (Intel Xeon), summing to 5.4 min.", "BoltzTraP2, band interpolation and Boltzmann transport (14 atoms, 10 bands, 610 irreducible k-points): 10 s on 4 vCPUs (AMD EPYC).", "Together these used 88 vCPU-minutes."]}}